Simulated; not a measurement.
{"formula": "C24H22CuN4O10S2", "space_group": "P-1", "property": "refractive index and optical absorption", "method": {"name": "r²SCAN+rVV10 by independent particles, moved to HSE06's gap, without excitons, local fields, phonons or spin–orbit coupling", "program": "dft", "known_error": "We have no test on magnets, and in our tests on 54 other crystals with direct gaps over 1.2 eV, it missed the refractive index measured below the gap by 3% on average."}, "notes": ["The onsets share the error of HSE06's gap. In our tests on nine magnetic oxides of copper, HSE06's gap was always wider than the measured one, by 1.4 eV on average.", "Coordinates of k are in the reciprocal axes of the conventional cell.", "The remaining notes are on the crystal's structure and ground state.", "r²SCAN binds monovalent Cu in oxides too weakly against divalent Cu and the metal, by about 0.1 eV for each Cu atom in our test against measurement. So it makes Cu₂O unstable against CuO and Cu, though the real one is stable.", "Without a U, the gap in r²SCAN+rVV10 of a compound with moments on an open d shell can be several times too narrow.", "r²SCAN+rVV10 can choose the wrong magnetic order, or give one to a crystal that really has none."], "caution": "Some of these results are doubtful; see the notes after them.", "structure": {"cell": {"a": 7.85, "b": 8.399, "c": 10.743, "alpha": 92.94, "beta": 110.35, "gamma": 112.97}, "sites": [["N", "2i", 0.0998, 0.8638, 0.9181], ["N", "2i", 0.313, 0.2377, 0.3993], ["H", "2i", 0.0069, 0.7883, 0.3031], ["H", "2i", 0.0709, 0.3932, 0.3902], ["H", "2i", 0.1568, 0.8924, 0.5546], ["H", "2i", 0.182, 0.6811, 0.194], ["H", "2i", 0.2311, 0.5593, 0.7282], ["H", "2i", 0.2527, 0.2455, 0.8827], ["H", "2i", 0.2686, 0.355, 0.0131], ["H", "2i", 0.2699, 0.3015, 0.4581], ["H", "2i", 0.3523, 0.907, 0.0879], ["H", "2i", 0.4485, 0.712, 0.9728], ["H", "2i", 0.4707, 0.8777, 0.6936], ["Cu", "1a", 0, 0, 0], ["C", "2i", 0.0252, 0.6732, 0.7152], ["C", "2i", 0.0183, 0.2166, 0.2135], ["C", "2i", 0.1471, 0.7854, 0.3649], ["C", "2i", 0.1949, 0.6458, 0.7819], ["C", "2i", 0.1961, 0.1772, 0.2668], ["C", "2i", 0.2295, 0.8408, 0.5052], ["C", "2i", 0.2463, 0.7256, 0.3036], ["C", "2i", 0.2633, 0.839, 0.9822], ["C", "2i", 0.3156, 0.73, 0.9169], ["C", "2i", 0.4075, 0.8343, 0.5846], ["C", "2i", 0.4267, 0.7199, 0.381], ["C", "2i", 0.4917, 0.2264, 0.4759], ["O", "2i", 0.1759, 0.2595, 0.9334], ["O", "2i", 0.2247, 0.0885, 0.1853], ["O", "2i", 0.3072, 0.3955, 0.615], ["O", "2i", 0.3545, 0.1903, 0.7615], ["O", "2i", 0.3868, 0.5062, 0.1783], ["S", "2i", 0.4529, 0.3452, 0.7116]], "relaxed_in": "r²SCAN+rVV10", "starting_structure": "a measured one from the Crystallography Open Database"}, "values": {"refractive_index_at_long_wavelengths": 1.78, "electronic_permittivity": 3.16, "refractive_index_at_589_nm": 1.82, "refractive_index_at_589_nm_by_polarisation": {"at 44° from b": 1.54, "at 44° from c": 1.89, "at 51° from a": 2.01}, "birefringence_at_long_wavelengths": 0.411, "birefringence_at_589_nm": 0.47, "abbe_number": 23, "onset_of_direct_absorption_at_1_per_μm_eV": 4.32, "onset_above_band_gap_eV": 1.0, "onset_of_direct_absorption_at_10_per_μm_eV": 4.4, "direct_absorption_at_589_nm_per_μm": 0, "efficiency_of_an_ideal_solar_cell_0.5_μm_thick_by_direct_absorption_percent": 0.1}, "ground_state": {"method": "r²SCAN+rVV10", "program": "dft", "energy_above_hull_meV_per_atom": 217, "magnetic_order": "ferromagnetic", "kind_of_order_is_decided_in_this_method": false}, "notes_on_the_results": {"notes": ["Every transition is moved up by 1.69 eV, which makes the least direct gap 3.35 eV, as in HSE06. The band gap in HSE06 is 3.32 eV, and without a phonon or the flip of a spin nothing is absorbed between the two.", "The transition across r²SCAN+rVV10's least direct gap, at the zone-boundary point k = (0.5, 0, −0.5), is forbidden or nearly so: its Kane energy 2|p|²/m is under 0.01 eV. The first transition at that point whose mean Kane energy is 1 eV or more lies 1.21 eV higher.", "Direct absorption that is under 1 per μm, but can still matter in a thick piece, begins at the least direct gap of 3.35 eV.", "Some polarisation reaches 1 per μm at 3.88 eV, and at 4.54 eV all of them do, a spread of 0.66 eV. The first polarisation lies at 49° from c and the last at 48° from c, 88° apart. In between, the strongest absorption falls back to 0.33 per μm, at 4.28 eV.", "Up to 10 eV, the mean ε₂, smoothed by 0.1 eV, has peaks of 3.5 at 4.6 eV, 3.6 at 6.2 eV, 5.0 at 6.7 eV and 1.4 at 8.0 eV.", "The shift exceeds the gap that it corrects, so the strength of the absorption near the edge is uncertain. Where that absorption is strong, the index is uncertain too, even at long wavelengths. In a magnet one shift for all transitions is crude, and those within an ion's own shell, which colour many such crystals, are missing. Local fields, which are strong in a molecule or a molecular ion, would lower the index most along its bonds, and can halve the birefringence, though they hardly changed a carbonate's.", "The remaining notes are on the crystal's structure and ground state.", "Its volume ends 7% smaller than in the measured structure from which it began. The calculation leaves out thermal and zero-point expansion.", "The magnetic order is undecided, since the lowest states are too close to rank with confidence. The spins lie 7.8 Å or more apart and hardly couple, so they would be paramagnetic at all but the lowest temperatures."]}, "run_times": {"this_property": ["HSE06 single point with band energies (63 atoms, 12 k-points, bands at 6 k-points, spin-polarised): 39 s on 16 vCPUs (AMD EPYC).", "r²SCAN+rVV10 single point with independent-particle optics (63 atoms, 80 k-points, 263 bands, k·p interpolation between the k-points, spin-polarised): 4.5 min on 16 vCPUs (Intel Xeon).", "r²SCAN+rVV10 single point with independent-particle optics (63 atoms, 80 k-points, 1 k-point for the optics, 81 empty bands, spin-polarised): 3.4 min on 16 vCPUs (Intel Xeon).", "Together these used 2.3 vCPU-hours."]}}